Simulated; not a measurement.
{"formula": "Sc4AsPTe2", "space_group": "P2/m", "property": "Bader charges", "method": {"name": "r²SCAN, with Bader's analysis of the density", "program": "our DFT code", "known_error": "In our tests on over 100 crystals, our DFT code's and VASP's mean charges of an element differed by 0.01 e in the median, and by about 0.3 e at most, in perchlorates, where our DFT code's match a calculation with all the electrons."}, "notes": ["A Bader charge is not an oxidation state: in a salt it's usually smaller, and in an alloy it also counts how the atoms share the space.", "Our own script averages the atoms' charges, and gives any maximum of the density on a bond between two like atoms of a non-metal or metalloid to those atoms.", "Electrons between the atoms, as in an electride, count as an atom's unless the density has a maximum there.", "The values leave out spin–orbit coupling."], "structure": {"cell": {"a": 6.835, "b": 3.939, "c": 7.038, "beta": 108.82}, "sites": [["Sc", "2m", 0.2703, 0, 0.7917], ["Sc", "2n", 0.2435, 0.5, 0.2111], ["As", "1a", 0, 0, 0], ["P", "1e", 0.5, 0.5, 0], ["Te", "1f", 0, 0.5, 0.5], ["Te", "1g", 0.5, 0, 0.5]], "relaxed_in": "r²SCAN", "starting_structure": "a calculated one from the Alexandria database"}, "values": {"mean_charges_e": {"Sc": 1.62, "As": -1.86, "P": -2.0, "Te": -1.31}, "mean_basin_volumes_Å3": {"Sc": 11.6, "As": 30.8, "P": 29.3, "Te": 36.5}}, "ground_state": {"method": "r²SCAN", "program": "our DFT code", "energy_above_hull_meV_per_atom": 38, "magnetic_order": "none"}, "run_times": {"this_property": ["Our DFT code, r²SCAN single point with Bader charges (8 atoms, 490 k-points): 13 s on 16 vCPUs (AMD EPYC)."]}}